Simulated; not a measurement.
{"series": "added HX (1.6 per nm², or 1/4 for each (1×1) cell of the unreconstructed face), on Ge(100)-(2×1), with one H on each dimer atom", "what_changes": "the halogen X", "about": "These values are gathered from the members' own records, and the series may have further members that aren't given here. A pair of members is compared in the methods that have both. The methods disagree on it if two put it in opposite orders, each by more than any stated margin, and it's otherwise too close to tell if one is within that margin. Signs are counted likewise. A percentage is null where the mean size is within the margin. Agreement between methods doesn't show that they're right.", "quantities": [{"quantity": "the mean energy of HX(g) → HX(surface, split or whole), in eV", "methods_and_checks": ["r²SCAN+rVV10, on the lowest structures that a search on learned potentials and DFT's relaxations found. A mean or a change counts from the starting surface. RPBE, rev-vdW-DF2 and HSE06 are single points on the r²SCAN+rVV10 structures and lattice, and of those only rev-vdW-DF2 has dispersion. The cell keeps the untreated lattice, so a modified layer can be strained. Energies have no zero-point, thermal or spin–orbit terms, and none is a barrier. Against measurements, r²SCAN+rVV10 overbound atoms on metals by a mean 12% of their bonds (28% for halogens), where RPBE erred by 5%, and its shifts of levels were off by 38%. Both missed our marks. No binding energy was checked on a semiconductor."], "members": [{"member": "F", "note": "Back bonds broken in the cell: 2. Added atoms that lie beneath a neighbour: 0. Still whole: 0 of the 2 HF.", "r²SCAN+rVV10": -0.55, "RPBE": -0.12, "rev-vdW-DF2": -0.43, "HSE06": -0.26}, {"member": "Cl", "note": "Back bonds broken in the cell: 2. Added atoms that lie beneath a neighbour: 0. Still whole: 0 of the 2 HCl.", "r²SCAN+rVV10": -0.7, "RPBE": -0.26, "rev-vdW-DF2": -0.64, "HSE06": -0.43}], "agreement": {"margin": 0.03, "all methods": {"on_each_member's_sign": {"agree": 2, "disagree": 0}, "on_each_pair's_order": {"agree": 1, "disagree": 0}}, "RPBE against r²SCAN+rVV10": {"on_each_member's_sign": {"agree": 2, "disagree": 0}, "on_each_pair's_order": {"agree": 1, "disagree": 0}, "mean_difference": 0.435, "mean_absolute_difference_as_percent_of_the_mean_size": 69.6, "mean_absolute_difference_in_changes_between_members_as_percent_of_their_mean_size": 6.7}, "rev-vdW-DF2 against r²SCAN+rVV10": {"on_each_member's_sign": {"agree": 2, "disagree": 0}, "on_each_pair's_order": {"agree": 1, "disagree": 0}, "mean_difference": 0.09, "mean_absolute_difference_as_percent_of_the_mean_size": 14.4, "mean_absolute_difference_in_changes_between_members_as_percent_of_their_mean_size": 40.0}, "HSE06 against r²SCAN+rVV10": {"on_each_member's_sign": {"agree": 2, "disagree": 0}, "on_each_pair's_order": {"agree": 1, "disagree": 0}, "mean_difference": 0.28, "mean_absolute_difference_as_percent_of_the_mean_size": 44.8, "mean_absolute_difference_in_changes_between_members_as_percent_of_their_mean_size": 13.3}}}, {"quantity": "the rise of the vacuum level over the slab's inside, in eV", "methods_and_checks": ["r²SCAN+rVV10, on the lowest structures that a search on learned potentials and DFT's relaxations found. A mean or a change counts from the starting surface. RPBE, rev-vdW-DF2 and HSE06 are single points on the r²SCAN+rVV10 structures and lattice, and of those only rev-vdW-DF2 has dispersion. The cell keeps the untreated lattice, so a modified layer can be strained. Energies have no zero-point, thermal or spin–orbit terms, and none is a barrier. Against measurements, r²SCAN+rVV10 overbound atoms on metals by a mean 12% of their bonds (28% for halogens), where RPBE erred by 5%, and its shifts of levels were off by 38%. Both missed our marks. No binding energy was checked on a semiconductor. A rebuilt layer's shift of levels depends on the structure that its search ended in, which all the methods share. In 76 such layers a second search moved it by a mean 22% (0.24 eV) in r²SCAN+rVV10, and by up to 2 eV, with a change of sign. It moved 78 plain overlayers' shifts by a mean 4%, and seven of those by 0.05 to 0.5 eV."], "members": [{"member": "F", "r²SCAN+rVV10": 0.36, "RPBE": 0.33, "rev-vdW-DF2": 0.34, "HSE06": 0.38}, {"member": "Cl", "r²SCAN+rVV10": 0.57, "RPBE": 0.54, "rev-vdW-DF2": 0.54, "HSE06": 0.6}], "agreement": {"margin": 0.03, "all methods": {"on_each_member's_sign": {"agree": 2, "disagree": 0}, "on_each_pair's_order": {"agree": 1, "disagree": 0}}, "RPBE against r²SCAN+rVV10": {"on_each_member's_sign": {"agree": 2, "disagree": 0}, "on_each_pair's_order": {"agree": 1, "disagree": 0}, "mean_difference": -0.03, "mean_absolute_difference_as_percent_of_the_mean_size": 6.5, "mean_absolute_difference_in_changes_between_members_as_percent_of_their_mean_size": 0.0}, "rev-vdW-DF2 against r²SCAN+rVV10": {"on_each_member's_sign": {"agree": 2, "disagree": 0}, "on_each_pair's_order": {"agree": 1, "disagree": 0}, "mean_difference": -0.025, "mean_absolute_difference_as_percent_of_the_mean_size": 5.4, "mean_absolute_difference_in_changes_between_members_as_percent_of_their_mean_size": 4.8}, "HSE06 against r²SCAN+rVV10": {"on_each_member's_sign": {"agree": 2, "disagree": 0}, "on_each_pair's_order": {"agree": 1, "disagree": 0}, "mean_difference": 0.025, "mean_absolute_difference_as_percent_of_the_mean_size": 5.4, "mean_absolute_difference_in_changes_between_members_as_percent_of_their_mean_size": 4.8}}}, {"quantity": "the energy to take off GeX₂(g), in eV", "methods_and_checks": ["r²SCAN+rVV10. Each value is one local removal from the lowest structure that a search found, with ligands from within 5 Å. What stays behind was only relaxed, so a value is an upper bound, and can jump by several eV between members with the atom that was within reach and how well its hole heals. All the methods share those structures, so their agreement doesn't make such a jump a trend in etching. None has been checked against a measurement. RPBE, rev-vdW-DF2 and HSE06 are single points on the r²SCAN+rVV10 structures and lattice, and of those only rev-vdW-DF2 has dispersion. The cell keeps the untreated lattice, so a modified layer can be strained. Energies have no zero-point, thermal or spin–orbit terms, and none is a barrier."], "members": [{"member": "F", "note": "Bonds cut: 2 Ge–Ge. It had 2 of its 2 ligands already.", "r²SCAN+rVV10": 2.58, "RPBE": 1.18, "rev-vdW-DF2": 1.81, "HSE06": 2.22}, {"member": "Cl", "note": "Bonds cut: 3 Ge–Ge, 1 Ge–H and 2 Ge–Cl. It had none of its 2 ligands, and took 2 from other atoms. With the rest in its lowest known form it would be 2.79 eV in r²SCAN+rVV10.", "r²SCAN+rVV10": 3.64, "RPBE": 2.06, "rev-vdW-DF2": 2.78, "HSE06": 3.2}], "agreement": {"margin": 0.03, "all methods": {"on_each_member's_sign": {"agree": 2, "disagree": 0}, "on_each_pair's_order": {"agree": 1, "disagree": 0}}, "RPBE against r²SCAN+rVV10": {"on_each_member's_sign": {"agree": 2, "disagree": 0}, "on_each_pair's_order": {"agree": 1, "disagree": 0}, "mean_difference": -1.49, "mean_absolute_difference_as_percent_of_the_mean_size": 47.9, "mean_absolute_difference_in_changes_between_members_as_percent_of_their_mean_size": 17.0}, "rev-vdW-DF2 against r²SCAN+rVV10": {"on_each_member's_sign": {"agree": 2, "disagree": 0}, "on_each_pair's_order": {"agree": 1, "disagree": 0}, "mean_difference": -0.815, "mean_absolute_difference_as_percent_of_the_mean_size": 26.2, "mean_absolute_difference_in_changes_between_members_as_percent_of_their_mean_size": 8.5}, "HSE06 against r²SCAN+rVV10": {"on_each_member's_sign": {"agree": 2, "disagree": 0}, "on_each_pair's_order": {"agree": 1, "disagree": 0}, "mean_difference": -0.4, "mean_absolute_difference_as_percent_of_the_mean_size": 12.9, "mean_absolute_difference_in_changes_between_members_as_percent_of_their_mean_size": 7.5}}}]}